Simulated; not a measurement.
{"formula": "K2TeCl6", "space_group": "Fm-3m", "property": "infrared spectrum", "method": {"name": "r²SCAN+rVV10, from the harmonic vibrations at Γ and the Born charges, with the response to a field in r²SCAN", "program": "dft", "known_error": "In our tests of r²SCAN on 200 measured infrared and Raman lines of 41 crystals, half of the frequencies were within 1.6% and nine in ten within 7%, soft ones worst, but no intensity was compared with a measurement."}, "notes": ["By symmetry, the optical modes are A1g + Eg + 2T2g, seen in Raman spectra alone; 3T1u, seen in infrared spectra alone; and T1g + T2u, seen in neither.", "Only a few kinds of bond are examined in naming a mode's motion, so it may also stretch others.", "The lines are at their harmonic, transverse frequencies, and a negative one is imaginary. Stability away from Γ wasn't calculated. Intensities are areas, averaged over directions and for a mole of the formula as it's written. A relative one has the largest as 100, and is null where symmetry forbids the line. Only the main shares of the kinetic energy are given.", "The values leave out spin–orbit coupling.", "The remaining notes are on the crystal's structure and ground state.", "A real form can lie above another if it is made at high pressure or temperature. DFT can also misrank two forms, as r²SCAN puts rutile above anatase, and hcp Co above bcc.", "The gap of a halide in r²SCAN+rVV10 is typically 25 to 35% too narrow, by our tests."], "caution": "Some of these results are doubtful; see the notes after them.", "structure": {"cell": {"a": 10.033}, "sites": [["K", "8c", 0.25, 0.25, 0.25], ["Te", "4a", 0, 0, 0], ["Cl", "24e", 0.2528, 0, 0]], "relaxed_in": "r²SCAN+rVV10", "starting_structure": "a calculated one from the Materials Project"}, "values": {"infrared_active_lines": 3, "strongest_line_cm-1": null, "as_calculated_for_the_unstable_structure": {"strongest_line_cm-1": 256, "its_intensity_km_per_mol": 1442, "total_intensity_km_per_mol": 1738, "highest_polar_longitudinal_frequency_cm-1": 311, "lines": [{"frequency_cm-1": -49, "symmetry": "T1g", "relative_intensity": null, "raman_active": false, "kinetic_energy": "Cl 100%", "motion": "turns TeCl₆ groups"}, {"frequency_cm-1": 53, "symmetry": "T1u", "relative_intensity": 20, "raman_active": false, "kinetic_energy": "K 81%"}, {"frequency_cm-1": 58, "symmetry": "T2g", "relative_intensity": null, "raman_active": true, "kinetic_energy": "K 100%"}, {"frequency_cm-1": 87, "symmetry": "T2u", "relative_intensity": null, "raman_active": false, "kinetic_energy": "Cl 100%", "motion": "bends TeCl₆ groups"}, {"frequency_cm-1": 126, "symmetry": "T1u", "relative_intensity": 0, "raman_active": false, "kinetic_energy": "Cl 77%, Te 23%", "motion": "bends TeCl₆ groups"}, {"frequency_cm-1": 140, "symmetry": "T2g", "relative_intensity": null, "raman_active": true, "kinetic_energy": "Cl 100%", "motion": "bends TeCl₆ groups"}, {"frequency_cm-1": 251, "symmetry": "Eg", "relative_intensity": null, "raman_active": true, "kinetic_energy": "Cl 100%", "motion": "stretches Te–Cl antisymmetrically"}, {"frequency_cm-1": 256, "symmetry": "T1u", "relative_intensity": 100, "raman_active": false, "kinetic_energy": "Cl 59%, Te 41%", "motion": "stretches Te–Cl antisymmetrically"}, {"frequency_cm-1": 306, "symmetry": "A1g", "relative_intensity": null, "raman_active": true, "kinetic_energy": "Cl 100%", "motion": "stretches Te–Cl symmetrically"}]}}, "ground_state": {"method": "r²SCAN+rVV10", "program": "dft", "energy_above_hull_meV_per_atom": 15, "magnetic_order": "none"}, "notes_on_the_results": {"notes": ["No line or strength counts as a value, since the structure is unstable.", "The Born charges, as means over directions and each element's atoms, are 1.24 for K, 4.48 for Te and −1.16 for Cl. A line's dipole needn't follow from the mean Born charges, since their principal values run from −2.40 to −0.54 for Cl. A flat surface's strongest phonon polariton, at which the permittivity is −1, lies at 299 cm⁻¹.", "An imaginary frequency means that in r²SCAN+rVV10 the crystal would distort along that vibration. Moving the atoms along the vibration at 49i cm⁻¹ would lower the space group to I4/m, R-3 or C2/m, or further, depending on how its components are combined.", "The remaining notes are on the crystal's structure and ground state.", "The crystal lies 15 meV per atom above another structure of this formula, one built by analogy with a form of K₂TeBr₆, in space group P2_1/c."]}, "run_times": {"this_property": ["r²SCAN+rVV10 finite-difference Γ-point phonons with their ground state (9 atoms, 4×4×4 k-mesh): 22 s on 16 vCPUs (Intel Xeon).", "r²SCAN DFPT permittivity and Born charges with their ground state (9 atoms, 4×4×4 k-mesh, further k-points of its own for the field's response): 18 s on 4 vCPUs (Intel Xeon).", "Together these used 7.1 vCPU-minutes."]}}